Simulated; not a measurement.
{"formula": "NiRhGe", "space_group": "Pnma", "property": "random alloy", "of": {"alloy": "(Ni1-xRhx)2Ge", "x": 0.5}, "method": {"name": "r²SCAN on a special quasirandom cell of 60 atoms, at 0 K and without the entropy of mixing", "program": "The DFT code, and icet 4.0 for the arrangement", "known_error": "We have no test on such alloys, and in our tests on eight alloys of two metals, the mixing energy missed the measured or fitted one by 17 meV per atom on average, and by 48 in Cu–Au."}, "notes": ["Neither end member was found to have moments, and the cell was calculated without spin.", "Ni is spread evenly over 2 kinds of site, though real atoms may prefer one.", "The formation energy is relative to ferromagnetic fcc Ni, fcc Rh and diamond Ge."], "structure": {"cell": {"a": 5.362, "b": 3.875, "c": 7.433}, "sites": [[{"Ni": 0.5, "Rh": 0.5}, "4c", 0.0389, 0.25, 0.204], [{"Ni": 0.5, "Rh": 0.5}, "4c", 0.1637, 0.25, 0.5664], ["Ge", "4c", 0.2172, 0.25, 0.8899]], "relaxed_in": "r²SCAN", "starting_structure": "one between the relaxed Ni2Ge and Rh2Ge, both begun in the structure of Ni2Ge, which is a calculated one from the Materials Project"}, "values": {"mixing_energy_meV_per_atom": 1.3, "interaction_parameter_eV_per_shared_site": 0.008, "formation_energy_eV_per_atom": -0.362, "density_g_per_cm3": 10.07, "volume_Å3_per_atom": 12.87, "volume_above_vegards_law_percent": 1.4}, "ground_state": {"method": "r²SCAN", "program": "dft", "energy_above_hull_meV_per_atom": 64}, "notes_on_the_results": {"notes": ["Among measured and predicted phases the hull is of NiRhGe (Pnma), and lies 63 meV per atom below the end members in this structure, from which the mixing energy is taken.", "The mixing energy takes the end members on the cell's own k-points, and would be 1.4 meV per atom with them on their usual meshes. In our tests on small cells of metals, the k-points left errors of up to 4 meV per atom in the mixing energy.", "The structure is the supercell's average, in Ni2Ge's symmetry, and the atoms lie up to 0.15 Å from its sites. A learned potential took the relaxation's first steps, and DFT finished it.", "The crystal lies 64 meV per atom above another structure of this formula, one from OQMD in space group Pnma. That structure has a formation energy of −0.426 eV per atom and 12.8 Å³ per atom, and is listed with 12 atoms in its primitive cell. On its own mesh of k-points, that structure's gap is zero in r²SCAN."]}, "run_times": {"this_property": ["r²SCAN single point, 5 runs (12 atoms): from 11 s (240 k-points, light settings) to 32 s (630 k-points) on 4 vCPUs, summing to 98 s.", "r²SCAN relaxation, 2 runs (12 atoms): 9 s (280 k-points, 6 steps) and 15 s (630 k-points, 4 steps) on 16 vCPUs.", "r²SCAN single point with band energies (12 atoms, 320 k-points, bands at 290 k-points): 32 s on 4 vCPUs (AMD EPYC 9R45).", "The learned potential PET-MAD, first guess at the structure, which DFT may not use (12 atoms): 16 s on 4 vCPUs (AMD EPYC).", "r²SCAN single point, 10 runs (12 atoms): from 13 s (200 k-points, light settings) to 37 s (200 k-points, spin-polarised, light settings) on 4 vCPUs (AMD EPYC), summing to 4.5 min.", "r²SCAN single point, 5 runs: from 9 s (12 atoms, 200 k-points, spin-polarised, light settings) to 3.8 min (60 atoms, 120 k-points) on 16 vCPUs (AMD EPYC), summing to 5.5 min.", "r²SCAN relaxation, 2 runs: 9 s (12 atoms, 240 k-points, 4 steps) and 4.0 min (60 atoms, 60 k-points, 6 steps) on 16 vCPUs (AMD EPYC).", "r²SCAN single point with band energies (12 atoms, 280 k-points, bands at 250 k-points): 14 s on 16 vCPUs (AMD EPYC).", "The learned potential PET-MAD, relaxations of the shaken end members, with the choice of their supercell (60 atoms): 29 s on 4 vCPUs (Intel Xeon).", "icet and the learned potential PET-MAD, search for a special quasirandom structure, and its relaxation to start DFT from (60 atoms): 64 s on 4 vCPUs (Intel Xeon).", "Together these used 3.3 vCPU-hours.", "Its runs, timed or not, include those on its pure end members."]}}